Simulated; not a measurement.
{"formula": "Ac3AgCo2O9", "space_group": "Cc", "property": "relaxed structure and formation energy", "method": {"name": "r²SCAN+U (U = 2.3 eV on Co)", "program": "dft", "known_error": "On oxides and halides with a U in our tests, it missed measured formation enthalpies by 0.03 eV per atom and volumes by 1% on average."}, "notes": ["A learned potential took the relaxation's first steps, and DFT finished it. No distortion of lower symmetry was looked for, except any that an order of spins or orbitals brings, so the crystal may be unstable against one.", "The values with spin–orbit coupling rest on a further run, with no atom moved and the spins started along c. All the others leave it out.", "The hull is built from a list of measured and predicted phases of these elements, in the same method. Most of those were relaxed by a learned potential and then loosely by DFT, which in a few left the potential's cell as it was.", "The energies of the metals with a U, and of O₂, F₂ and Cl₂, each have a shift that is fitted to measured formation enthalpies.", "A label such as Co1 counts that element's sites, in the structure's order.", "The formation energy is relative to fcc Ag, Co's fitted energy, fcc Ac and O₂'s fitted energy.", "Our list of phases has no other structure of this formula, so none was compared.", "Actinium has no stable isotope, so this crystal is radioactive.", "r²SCAN+U can choose the wrong magnetic order, or give one to a crystal that really has none.", "With a U, an order of the d orbitals can distort a crystal far more than it really does."], "caution": "Some of these results are doubtful; see the notes after them.", "structure": {"cell": {"a": 9.663, "b": 5.681, "c": 13.957, "beta": 91.39}, "sites": [["Ag", "4a", 0, 0.004, 0], ["Co", "4a", 0.1672, 0.4919, 0.6662], ["Co", "4a", 0.3323, 0.0036, 0.3277], ["Ac", "4a", 0.1661, 0.4994, 0.4107], ["Ac", "4a", 0.3356, 0.0119, 0.0843], ["Ac", "4a", 0.498, 0.4906, 0.7487], ["O", "4a", 0.0052, 0.4566, 0.2467], ["O", "4a", 0.0732, 0.2279, 0.6095], ["O", "4a", 0.0981, 0.3067, 0.0666], ["O", "4a", 0.1713, 0.0485, 0.4094], ["O", "4a", 0.2443, 0.2636, 0.7639], ["O", "4a", 0.2591, 0.2416, 0.2302], ["O", "4a", 0.3251, 0.4278, 0.5894], ["O", "4a", 0.4061, 0.2189, 0.9254], ["O", "4a", 0.4206, 0.2578, 0.3922]], "relaxed_in": "r²SCAN+U (U = 2.3 eV on Co)", "before_relaxation": {"source": "a calculated one from the Alexandria database", "space_group": "P-3m1", "cell": {"a": 5.698, "c": 6.998}, "sites": [["Ag", "1a", 0, 0, 0], ["Co", "2d", "1/3", "2/3", 0.335], ["Ac", "1b", 0, 0, 0.5], ["Ac", "2d", "1/3", "2/3", 0.8174], ["O", "3f", 0.5, 0, 0.5], ["O", "6i", 0.1725, 0.8275, 0.1846]]}}, "values": {"formation_energy_eV_per_atom": -2.336, "energy_above_hull_meV_per_atom": 54, "band_gap_eV": 0.65, "gap_is_direct": false, "least_direct_gap_eV": 0.66, "density_g_per_cm3": 9.11, "volume_Å3_per_atom": 12.76, "magnetic_order": "antiferromagnetic", "kind_of_order_is_decided_in_this_method": true, "net_moment_μB_per_formula_unit": 0.0, "formation_energy_with_spin_orbit_eV_per_atom": -2.333, "band_gap_with_spin_orbit_eV": 0.64, "dimensions_of_bonding": 3, "is_polar": true, "nearest_neighbours_Å": {"Co–O": 1.89, "Ag–O": 2.12, "Ac–O": 2.49}, "neighbours": {"Ag": "6 O at 2.12 to 2.16 Å [AgO₆ octahedron, angles 86 to 95°]", "Co1": "6 O at 1.91 to 2.01 Å [CoO₆ octahedron, angles 87 to 93°]", "Co2": "6 O at 1.89 to 2.06 Å [CoO₆ octahedron, angles 88 to 94°]", "Ac1": "11 O at 2.54 to 3.12 Å [1 more O at 3.32 Å]", "Ac2": "12 O at 2.50 to 3.21 Å [distorted AcO₁₂ cuboctahedron]", "Ac3": "12 O at 2.49 to 3.22 Å [distorted AcO₁₂ cuboctahedron]", "O1": "2 Co at 1.97 and 2.06 Å (164° apart) and 3 Ac (1 at 2.54, 1 at 2.75 and 1 at 2.78 Å)", "O2, O3, O7 and O9": "1 Co at 1.89 to 1.92 Å, 1 Ag at 2.13 to 2.16 Å (Co–O–Ag 158 to 164°) and 3 Ac at 2.49 to 2.93 Å", "O4 and O8": "1 Co at 1.97 to 1.98 Å, 1 Ag at 2.12 to 2.13 Å (Co–O–Ag 164 to 166°) and 4 Ac at 2.56 to 3.12 Å", "O5 and O6": "2 Co at 1.95 to 2.03 Å (165° apart) and 4 Ac at 2.54 to 3.10 Å"}, "shortest_distances_of_other_pairs_Å": {"Co–Ac": 3.37, "Ag–Ac": 3.42, "Ac–Ac": 3.91, "Co–Co": 3.92, "Ag–Co": 3.97}, "lowest_mixture_of_other_formulas": [{"formula": "AcCoO3", "space_group": "C2/c", "share_of_atoms": 0.667, "formation_energy_eV_per_atom": -2.548, "structure_is_by_analogy": true}, {"formula": "AcAgO3", "space_group": "Pbcm", "share_of_atoms": 0.333, "formation_energy_eV_per_atom": -2.076, "structure_is_from": "Alexandria"}], "energy_above_that_mixture_meV_per_atom": 54}, "notes_on_the_results": {"notes": ["The crystal's relaxation began in space group P-3m1 with 15 atoms in the primitive cell, and didn't keep that symmetry.", "Through its 6 O, Ag shares faces with 7 Ac, an edge with 1 Ac, and corners with 6 Co. Through its 6 O, Co1 shares faces with 7 Ac, an edge with 1 Ac, and corners with 3 Ag and 3 Co (Co–O–Co 164 to 165°). Through its 6 O, Co2 shares faces with 8 Ac, and corners with 3 Ag and 3 Co (Co–O–Co 164 to 165°). Through its 11 O, Ac1 shares faces with 2 Ag, 4 Co and 6 Ac, edges with 1 Ag and 1 Co, and corners with 11 Ac. Through its 12 O, Ac2 shares faces with 3 Ag, 5 Co and 6 Ac, and corners with 12 Ac. Through its 12 O, Ac3 shares faces with 2 Ag, 6 Co and 6 Ac, and corners with 11 Ac.", "Occupations of the d shells' natural orbitals, out of 1 for each spin, with U = 2.3 eV on Co: Co2, majority 1.00 × 3, 0.96, 0.95 and minority 0.99, 0.44, 0.28, 0.16, 0.15; Co1, majority 1.00 × 2, 0.99, 0.39, 0.38 and minority 0.99, 0.96 × 2, 0.27, 0.26.", "The electrons with a U may settle in several states, and this is the lowest that a search found in this cell. The orbitals with a U have less symmetry than the starting structure, and the atoms were free to follow.", "The band gap is indirect, from the zone-boundary point k = (0, 0, 0.5) to the zone-boundary point k = (0.5, 0.5, −0.5). The least direct gap lies at the zone-boundary point k = (0.5, 0.5, −0.5). Here k is in the reciprocal axes of the conventional cell.", "The crystal has moments on Ag, which has no U, and in our tests on such compounds the gap in r²SCAN+U was typically a third of HSE06's."]}, "run_times": {"relaxation_and_ground_state": ["The learned potential PET-OMat, first guess at the structure, which DFT may not use (15 atoms): 9 s on 4 vCPUs (AMD EPYC).", "r²SCAN+U single point, 12 runs (15 atoms): from 63 s to 6.2 min (both of those: 4×4×4 k-mesh, spin-polarised) on 4 vCPUs (Intel Xeon), summing to 39 min.", "r²SCAN+U single point, 37 runs (spin-polarised): from 33 s (15 atoms, 80 k-points, light settings) to 29 min (30 atoms, 60 k-points, light settings) on 16 vCPUs, summing to 3.3 h.", "r²SCAN+U single point (30 atoms, 140 k-points, spin-polarised): 13 min on 32 vCPUs (Intel Xeon).", "r²SCAN+U search for the lowest filling of the orbitals, 4 runs (spin-polarised, light settings): from 99 s (30 atoms, 9 k-points) to 20 min (15 atoms, 18 k-points) on 4 vCPUs, summing to 41 min.", "r²SCAN+U relaxation, 8 runs (spin-polarised): from 5.2 min (15 atoms, 288 k-points, 7 steps) to 72 min (15 atoms, 5×5×5 k-mesh, 32 steps) on 16 vCPUs, summing to 3.3 h.", "r²SCAN+U relaxation, 2 runs (spin-polarised): 42 min (15 atoms, 245 k-points, 27 steps) and 43 min (30 atoms, 50 k-points, 20 steps) on 32 vCPUs (AMD EPYC).", "r²SCAN+U relaxation, with its SCF unconverged, 3 runs (spin-polarised): from 4.1 min (15 atoms, 245 k-points) to 95 min (30 atoms, 50 k-points, 29 steps) on 16 vCPUs, summing to 2.3 h.", "r²SCAN+U relaxation, unconverged (30 atoms, 50 k-points, spin-polarised, 30 steps): 2.7 h on 32 vCPUs (Intel Xeon).", "r²SCAN+U single point with band energies, 4 runs (30 atoms, spin-polarised): from 3.2 min (40 k-points, bands at 10 k-points) to 18 min (140 k-points, bands at 166 k-points) on 16 vCPUs (Intel Xeon), summing to 45 min.", "r²SCAN+U+SOC single point with band energies (30 atoms, 40 k-points, bands at 10 k-points): 43 min on 16 vCPUs (Intel Xeon).", "Together these used 311 vCPU-hours."]}}